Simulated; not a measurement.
{"formula": "ScTaO4", "space_group": "P2/c", "property": "point defect", "of": {"defect": "Co on Sc's site"}, "method": {"name": "HSE06 supercell at one k-point, with the atoms relaxed from where r²SCAN left them after a search in PBEsol, and corrected for its size", "program": "VASP 6.6.1, with our DFT code for the band gap and the permittivities, and pydefect 0.10.1 for the correction", "known_error": "Twelve levels of V to Ni in five semiconductors, none an oxide or halide, lay 0.2 eV too near the valence band on average and up to 0.75; those tests had no relaxation in the hybrid."}, "notes": ["Charges from +4 to −2 were calculated, in a supercell of 96 atoms whose images lie 11.2 Å apart. There, at one mean-value k-point, away from Γ, VASP relaxed 55 defect structures with PBEsol, and then, with r²SCAN, the best at each charge that the defect held. A relaxation stops, often at its first step in the second functional, once it is predicted to gain under 4 meV more in the first or 8 meV in the second, and that gain is counted. One that runs out of steps may have up to 50 meV left. The size correction (after Kumagai and Oba) uses a static permittivity of 19 to 28 by axis.", "An electron that might trap itself beside it wasn't sought.", "The remaining notes are on the crystal's structure and ground state.", "In a wide-gap oxide of Ti, V, Nb, Ta, Mo or W, the gap in r²SCAN is typically 0 to 15% below the measured edge of absorption, by our tests."], "caution": "Some of these results are doubtful; see the notes after them.", "values": {"stable_charges": null, "transition_levels": null}, "structure": {"cell": {"a": 4.806, "b": 5.69, "c": 5.111, "beta": 91.41}, "sites": [["Sc", "2e", 0, 0.177, 0.25], ["Ta", "2f", 0.5, 0.6777, 0.25], ["O", "4g", 0.2358, 0.1159, 0.5944], ["O", "4g", 0.2824, 0.3932, 0.0646]], "relaxed_in": "r²SCAN", "starting_structure": "a calculated one from the Materials Project"}, "ground_state": {"method": "r²SCAN", "program": "our DFT code", "energy_above_hull_meV_per_atom": 0, "magnetic_order": "none"}, "notes_on_the_results": {"notes": ["VASP then relaxed the perfect cell and seven of the defect's structures in HSE06, on the same lattice. The perfect cell's atoms moved by up to 0.01 Å, which gained 0.05 eV, and the defect's structures were given the same moves beforehand. The valence-band top is the perfect cell's highest level, moved by r²SCAN's step from its k-point to the true top. The gap of 5.82 eV is HSE06's by our DFT code on r²SCAN's structure, plus the 0.02 eV by which relaxing widened it at the cell's k-point. These values leave out spin–orbit coupling, which hardly changes the ground state's gap.", "With r²SCAN, VASP also ran the states that are stable or nearly so in a larger supercell, of 240 atoms whose images lie 15.4 Å apart, but not every run there finished and came to rest. So they all keep the first cell's energies.", "Its levels in HSE06 aren't settled, since not every run finished soundly.", "Counting from the valence-band top, the study from r²SCAN's energies, in HSE06's gap of 5.80 eV on r²SCAN's structure, has (+3/+2) at 0.66 eV; (+2/+1) at 0.96 eV; (+1/0) at 1.43 eV; (0/−1) at 2.30 eV; (−1/−2) at 4.95 eV.", "These further numbers aren't settled. By HSE06's own states, at +1, 0, −1 and −2, (+1/0) lies 0.55 eV above the valence-band top, (0/−1) lies 1.85 eV above the valence-band top and (−1/−2) lies 0.30 eV below the conduction-band bottom.", "The remaining notes are on the crystal's structure and ground state.", "Learned potentials relaxed some other structures of this formula and put them higher, and DFT didn't calculate them, so one may still be lower."]}, "run_times": {"this_property": ["Our DFT code, r²SCAN single point (12 atoms, 72 k-points): 14 s on 4 vCPUs (AMD EPYC 7R43).", "Our DFT code, HSE06 single point with band energies (12 atoms, 40 k-points, bands at 13 k-points): 68 s on 16 vCPUs (AMD EPYC).", "Our DFT code, r²SCAN single point with band energies (12 atoms, 144 k-points, bands at 4 k-points): 10 s on 4 vCPUs (AMD EPYC).", "Our DFT code, r²SCAN DFPT Γ-point phonons, permittivity and Born charges with their ground state (12 atoms, 72 k-points, further k-points of its own for the field's response): 18 s on 16 vCPUs (AMD EPYC).", "pydefect, finite-size charge corrections, 68 runs: 1 to 4 s each on 4 vCPUs, summing to 2.5 min.", "Its runs, timed or not, include those on the perfect crystal, and the semilocal search for the defect's structures."]}}